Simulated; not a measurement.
{"formula": "Ga7AlAs8", "space_group": "F-43m", "property": "a dopant's or impurity's charge states, levels and formation energy", "of": {"defect": "interstitial Si"}, "series": ["Guests between the atoms in Ga7AlAs8 (F-43m)", "Si between the atoms in different crystals"], "results": {"r²SCAN": {"method": {"name": "r²SCAN supercell at one k-point, searched from several starting structures in PBEsol, with more supplied afterwards, corrected for its size, and set against HSE06's band edges, with the energies of the states that are stable or nearly so from a larger supercell of 128 atoms at four k-points", "program": "VASP 6.6.1 for the supercells and the alignment of the band edges, and our DFT code for the host's permittivities, gap in HSE06 and competing phases, with our own scripts for the search, the relaxations and the size correction", "known_error": "As it's run here, against 10 measured levels of interstitials (all in Si or Ge), this method was 0.08 eV off on average, or 7% of the gap (18% at worst), where guessing mid-gap is 27% off. Any that it didn't find in the gap (2) count as at its edge. That passed our mark. The tests of the method as it's run here weren't blind: the calculation, and our rules for which values count, were refined after results on those cases had been seen, though nothing was fitted to them. Formation energies were checked only for 8 interstitial 3d metals in Si, and were 0.43 eV (16%) from measured ones on average, and mostly too low.", "formation_energies": "They are VASP's, all lowered by 0.03 eV, which is our DFT code's difference from it on single points at a charge of +2, each with its own elements. That is because VASP's PAW files here are lighter."}, "values": {"host_band_gap_in_HSE06_eV": 1.48, "stable_charges": [2, 0, -2], "further_charges_may_be_stable": true, "transition_levels": [{"charges": "+2/0", "above_valence_band_eV": 0.92, "below_conduction_band_eV": 0.57}, {"charges": "0/-2", "above_valence_band_eV": 1.2, "below_conduction_band_eV": 0.28}], "formation_energy_with_fermi_level_at_valence_band_top_eV": {"+4": 2.61, "+3": 2.81, "+2": 2.44, "+1": 3.52, "0": 4.26, "-1": 5.5, "-2": 6.67}, "formation_energy_with_fermi_level_in_mid_gap_eV": 3.92, "growth_for_these_energies": {"favours_the_defect": "most", "chemical_potentials_from_elements_at_0_K_eV": {"Si": 0.0}, "in_equilibrium_with": ["elemental Si"]}}, "bader_charges": {"method": "Bader's partition of r²SCAN's density in our DFT code, on VASP's structures and spins, in units of e. They are usually much smaller than formal charges.", "by_the_cell's_charge": {"+2": {"guest": 0.98, "nearest_neighbours": [{"element": "Ga", "count": 1, "mean_charge": 0.27, "in_the_perfect_crystal": 0.77}, {"element": "As", "count": 4, "mean_charge": -0.89, "in_the_perfect_crystal": -0.94}]}, "0": {"guest": 0.29, "nearest_neighbours": [{"element": "Ga", "count": 1, "mean_charge": 0.41, "in_the_perfect_crystal": 0.77}, {"element": "Al", "count": 1, "mean_charge": 2.08, "in_the_perfect_crystal": 2.1}, {"element": "As", "count": 2, "mean_charge": -0.87, "in_the_perfect_crystal": -0.77}]}, "−2": {"guest": -0.18, "nearest_neighbours": [{"element": "Ga", "count": 4, "mean_charge": 0.55, "in_the_perfect_crystal": 0.77}]}}}, "second_code": {"method": "Our DFT code repeated the stable states in r²SCAN as single points on VASP's structures and spins, with its own PAW files and its own energies of the elements. It then searched each for a lower electronic state, with the spin free and the atoms held. The structures, the band edges, any change in a larger supercell and any hydrogen-like estimate are taken from the first calculation, so those aren't checked.", "levels_above_valence_band": {"(+2/0)": {"VASP_eV": 0.92, "dft_eV": 0.92, "difference_as_percent_of_the_gap": 0.1}, "(0/−2)": {"VASP_eV": 1.2, "dft_eV": 1.21, "difference_as_percent_of_the_gap": 0.5}}, "formation_energy_from_the_elements_in_mid_gap": {"VASP_eV": 3.95, "dft_eV": 3.92, "difference_as_percent": -0.7}, "search_by_charge": {"+2": "It found no state more than 0.05 eV lower.", "0": "It found no state more than 0.05 eV lower.", "−2": "It found no state more than 0.05 eV lower."}}}, "HSE06": {"method": {"name": "HSE06 supercell at one k-point, with the atoms relaxed from where r²SCAN left them after a search in PBEsol, and from the structures that were supplied afterwards, and corrected for its size, with r²SCAN's changes of energy in a larger supercell of 128 atoms at four k-points", "program": "Our DFT code, after the semilocal runs in VASP 6.6.1, with our own scripts for the search, the relaxations and the size correction", "known_error": "As it's run here, against 9 measured levels of interstitials (all in Si or Ge), this method was 0.13 eV off on average, or 12% of the gap (28% at worst), where guessing mid-gap is 26% off. Any that it didn't find in the gap (2) count as at its edge. That missed our pass mark, since it lacked over a fifth of the levels. It gave no value for 1 more. The tests of the method as it's run here weren't blind: the calculation, and our rules for which values count, were refined after results on those cases had been seen, though nothing was fitted to them."}, "values": {"host_band_gap_eV": 1.48, "stable_charges": [2, 0, -2], "further_charges_may_be_stable": true, "transition_levels": [{"charges": "+2/0", "above_valence_band_eV": 0.97, "below_conduction_band_eV": 0.51}, {"charges": "0/-2", "above_valence_band_eV": 1.29, "below_conduction_band_eV": 0.2}]}}, "DD-RSH-CAM": {"method": {"name": "DD-RSH-CAM supercell at one k-point, with the atoms relaxed from where r²SCAN left them after a search in PBEsol, and from the structures that were supplied afterwards, and corrected for its size, with r²SCAN's changes of energy in a larger supercell of 128 atoms at four k-points", "program": "Our DFT code, after the semilocal runs in VASP 6.6.1, with our own scripts for the search, the relaxations and the size correction", "known_error": "As it's run here, against 9 measured levels of interstitials (all in Si or Ge), this method was 0.23 eV off on average, or 20% of the gap (54% at worst), and mostly too high, where guessing mid-gap is 26% off. Any that it didn't find in the gap (2) count as at its edge. That missed our pass mark, since it lacked over a fifth of the levels. It gave no value for 1 more. The tests of the method as it's run here weren't blind: the calculation, and our rules for which values count, were refined after results on those cases had been seen, though nothing was fitted to them."}, "values": {"host_band_gap_eV": 1.71, "stable_charges": [4, 2, 0, -2], "further_charges_may_be_stable": true, "transition_levels": [{"charges": "+4/+2", "above_valence_band_eV": 0.0, "below_conduction_band_eV": 1.71}, {"charges": "+2/0", "above_valence_band_eV": 1.05, "below_conduction_band_eV": 0.66}, {"charges": "0/-2", "above_valence_band_eV": 1.35, "below_conduction_band_eV": 0.36}]}}}, "formation_energy_from_the_elements_in_mid_gap": {"about": "The guest comes from its element at 0 K, and any atom that it replaces returns to its own, so no compound limits their chemical potentials. The Fermi level is in the middle of HSE06's gap, and each method has its own lowest charge there. The elements have r²SCAN's structures and magnetic orders in each method, but for weak moments and moves worth under 0.05 eV, and any change that r²SCAN found in a larger supercell is added in each. Unless it's noted otherwise, the r²SCAN and rev-vdW-DF2 values are VASP's, shifted by our DFT code's difference from it on single points in r²SCAN. The HSE06 value comes from the same code and supercells as its levels, with no dispersion forces. The rev-vdW-DF2 value comes from single points in VASP on r²SCAN's structures and spins, at each charge within 0.5 eV of the lowest in r²SCAN. HSE06's and rev-vdW-DF2's formation energies haven't been checked against measurements.", "r²SCAN": {"program": "VASP, shifted towards our DFT code", "charge": 2, "energy_eV": 3.92}, "HSE06": {"program": "our DFT code", "charge": 2, "energy_eV": 3.81, "by_charge_with_fermi_level_at_valence_band_top_eV": {"+2": 2.33, "0": 4.27, "−2": 6.84}}, "rev-vdW-DF2": {"program": "VASP, shifted towards our DFT code", "charge": 2, "energy_eV": 3.4}, "agreement": {"on_the_sign": "they agree", "spread_eV": 0.52}}, "explaining_quantities": {"about": "These are for the first supercell, and the charges that came out stable, except those whose energy is only an estimate. Each functional relaxes from the last one's structure, and stops once it's predicted to gain under 8 meV more (16 in r²SCAN, after its first step), so distances may be a few hundredths of an Å off its own minimum, or still the last one's. One k-point can split bonds that should be equal, by as much as 6% for a soft centre in a narrow gap, and so a splitting of that size doesn't show a real distortion. A guest's move off its site may be false too. Orbitals are Kohn–Sham ones at the supercell's one k-point, which misses the band edges, and count from that functional's own valence-band top with no correction for the cell's charge, so they aren't transition levels. The nearest atoms needn't all be bonded.", "host_band_edges_on_r²SCAN's_structure_with_the_mean_potentials_aligned": {"r²SCAN": {"valence_band_top_eV": 0.0, "conduction_band_bottom_eV": 1.06}, "HSE06": {"valence_band_top_eV": -0.17, "conduction_band_bottom_eV": 1.31}}, "host_static_permittivity_in_r²SCAN_principal_values": [13.1, 13.1, 13.1], "r²SCAN": {"moments_and_shares": "within VASP's atomic spheres", "by_charge": {"+2": {"no_atom_moved_in_this_functional": true, "nearest_atoms_Å": {"As": [2.39, 2.44, 2.45, 2.46], "Ga": [2.61]}, "largest_move_of_a_host_atom_Å": 2.58, "the_cell's_moment_μB": 0, "highest_filled_orbital": {"eV": -0.27, "percent_on_the_guest": 1}, "lowest_empty_orbital": {"eV": 1.3, "percent_on_the_guest": 5}}, "0": {"nearest_atoms_Å": {"Ga": [2.26], "As": [2.34, 2.47], "Al": [2.73]}, "largest_move_of_a_host_atom_Å": 0.8, "the_cell's_moment_μB": 0, "highest_filled_orbital": {"eV": 0.37}, "lowest_empty_orbital": {"eV": 1.54, "percent_on_the_guest": 1}}, "-2": {"nearest_atoms_Å": {"Ga": [2.34, 2.36, 2.37, 2.38]}, "largest_move_of_a_host_atom_Å": 3.94, "the_cell's_moment_μB": 0, "highest_filled_orbital": {"percent_on_the_guest": 1}, "lowest_empty_orbital": {"eV": 1.64, "percent_on_the_guest": 1}}}}, "HSE06": {"moments_and_shares": "Hirshfeld's and Voronoi's, in our DFT code", "by_charge": {"+2": {"nearest_atoms_Å": {"As": [2.39, 2.43, 2.45, 2.45], "Ga": [2.62]}, "largest_move_of_a_host_atom_Å": 2.59, "the_cell's_moment_μB": 0, "highest_filled_orbital": {"eV": -0.2, "percent_on_the_guest": 3}, "lowest_empty_orbital": {"eV": 1.71, "percent_on_the_guest": 5}}, "0": {"nearest_atoms_Å": {"Ga": [2.26], "As": [2.34, 2.46], "Al": [2.73]}, "largest_move_of_a_host_atom_Å": 0.83, "the_cell's_moment_μB": 0, "highest_filled_orbital": {"eV": 0.36, "percent_on_the_guest": 17}, "lowest_empty_orbital": {"eV": 1.95, "percent_on_the_guest": 2}}, "-2": {"nearest_atoms_Å": {"Ga": [2.35, 2.36, 2.37, 2.38]}, "largest_move_of_a_host_atom_Å": 3.95, "the_cell's_moment_μB": 0, "highest_filled_orbital": {"eV": 0.49, "percent_on_the_guest": 1}, "lowest_empty_orbital": {"eV": 2.04, "percent_on_the_guest": 1}}}}, "DD-RSH-CAM": {"moments_and_shares": "Hirshfeld's and Voronoi's, in our DFT code", "by_charge": {"+4": {"nearest_atoms_Å": {"As": [2.36, 2.36, 2.41, 2.42]}, "largest_move_of_a_host_atom_Å": 2.94, "the_cell's_moment_μB": 0, "highest_filled_orbital": {"eV": -0.37, "percent_on_the_guest": 1}, "lowest_empty_orbital": {"eV": 1.15, "percent_on_the_guest": 3}}, "+2": {"nearest_atoms_Å": {"As": [2.39, 2.43, 2.44, 2.44], "Ga": [2.62]}, "largest_move_of_a_host_atom_Å": 2.59, "the_cell's_moment_μB": 0, "highest_filled_orbital": {"eV": -0.13, "percent_on_the_guest": 3}, "lowest_empty_orbital": {"eV": 1.81, "percent_on_the_guest": 6}}, "0": {"nearest_atoms_Å": {"Ga": [2.27], "As": [2.34, 2.46], "Al": [2.73]}, "largest_move_of_a_host_atom_Å": 0.83, "the_cell's_moment_μB": 0, "highest_filled_orbital": {"eV": 0.42, "percent_on_the_guest": 17}, "lowest_empty_orbital": {"eV": 2.06, "percent_on_the_guest": 2}}, "-2": {"nearest_atoms_Å": {"Ga": [2.35, 2.36, 2.37, 2.39]}, "largest_move_of_a_host_atom_Å": 3.96, "the_cell's_moment_μB": 0, "highest_filled_orbital": {"eV": 0.49, "percent_on_the_guest": 1}, "lowest_empty_orbital": {"eV": 2.15, "percent_on_the_guest": 1}}}}}, "structure": {"host": {"relaxed_in": "r²SCAN", "relaxed_by": "our DFT code", "cell": {"a": 11.34}, "sites": [["Ga", "4a", 0, 0, 0], ["Ga", "24g", 0.0002, 0.25, 0.25], ["Al", "4b", 0.5, 0.5, 0.5], ["As", "16e", 0.3751, 0.3751, 0.3751], ["As", "16e", 0.875, 0.875, 0.875]], "starting_structure": "an ordered model of a disordered alloy, made by putting other elements into a structure from the Materials Project or the Crystallography Open Database and relaxing it with the learned potential PET-OMat"}, "defect_in_r²SCAN": {"supercell_vectors_Å": [[0.0, 11.34, 0.0], [-11.34, 0.0, 0.0], [0.0, 0.0, 11.34]], "the_16_nearest_atoms_from_the_guest_by_charge_Å": {"+2": [["As", -1.39, -1.39, -1.37], ["As", 1.4, 1.4, -1.42], ["As", 1.41, -1.42, 1.42], ["As", -1.42, 1.41, 1.42], ["Ga", 1.46, 1.47, 1.6], ["Ga", -2.81, 0.03, -2.81], ["Ga", 0.04, -2.82, -2.81], ["Al", -2.82, -2.83, 0.05], ["Ga", -0.02, 2.86, -2.84], ["Ga", 2.86, -0.03, -2.84], ["Ga", -2.84, 2.87, -0.02], ["Ga", 2.87, -2.84, -0.02], ["Ga", -2.84, -0.03, 2.87], ["Ga", -0.03, -2.84, 2.87], ["Al", 2.91, 2.9, -0.03], ["Ga", 3.0, -0.1, 2.98]], "0": [["Ga", -0.61, 0.93, 1.97], ["As", -2.17, -0.62, -0.63], ["As", 0.79, 2.32, -0.32], ["Al", 1.93, -1.63, 1.04], ["Ga", -0.68, -2.1, -1.89], ["Ga", 2.29, 0.96, -1.74], ["As", 1.02, -0.47, 3.04], ["As", 0.81, -0.52, -3.1], ["As", 0.75, -3.34, -0.29], ["As", 3.65, -0.46, -0.26], ["Ga", -3.4, -1.88, 1.12], ["Ga", -3.52, 1.0, -1.79], ["Ga", -0.65, 3.77, -1.68], ["As", -2.14, 2.5, 2.77], ["As", -2.04, 2.38, -3.13], ["Ga", 2.19, 3.69, 1.23]], "-2": [["Ga", -1.23, 1.28, -1.52], ["Ga", 1.32, -1.37, -1.39], ["Ga", 1.35, 1.39, 1.37], ["Ga", -1.44, -1.34, 1.34], ["As", 2.73, -2.83, -0.02], ["As", 2.76, 0.02, 2.84], ["As", 2.76, -0.01, -2.85], ["As", -0.09, -2.8, 2.83], ["As", 2.78, 2.85, 0.01], ["As", -0.06, -2.82, -2.86], ["As", -2.89, 0.05, 2.78], ["As", -3.37, 2.0, -0.91], ["As", 0.02, 2.84, 2.86], ["As", -2.92, -2.81, 0.0], ["As", -0.02, 2.89, -2.89], ["As", -2.89, -0.05, -2.92]]}}}, "notes": {"on all the methods": ["Charges from +4 to −2 were calculated, in a supercell of 64 atoms whose images lie 11.3 Å apart. There, at one mean-value k-point, away from Γ, VASP relaxed 195 defect structures with PBEsol, and then, with r²SCAN, the best at each charge that the defect held. A relaxation stops, often at its first step in the second functional, once it is predicted to gain under 4 meV more in the first or 8 meV in the second (16 after its first step), and that gain is counted. One that runs out of steps may have up to 50 meV left. The size correction (after Kumagai and Oba) uses a static permittivity of 13.1. Of the structures in PBEsol, 120 began from random places, at charges of +4, +3, +2, +1 and 0, and 34 of these came to no usable end. An earlier best structure at each such charge was also relaxed further in PBEsol, towards a tolerance of 0.2 meV. Where PBEsol left other forms near the best there, the lowest few were relaxed in r²SCAN too. Last, six in PBEsol began from the best structure of a nearby charge. That stage, with its finds carried to nearby charges, lowered the first supercell's own state by 0.08 eV at +1 and 0.17 eV at 0. Since the first supercell's size can decide between close structures, one more of them, at a charge of +2, was relaxed in r²SCAN in a larger one too. No clearly lower state came of that. After all that, four more structures were supplied, since other runs of ours suggested a lower state or a further stable charge. At +3, +2, −1 and −2 there were four that we had reached by relaxations, at this charge or others, from a starting structure with the guest in a host atom's place and that atom beside it. Each was relaxed in r²SCAN in the first supercell and, if it was sound there, in the larger one, which decides. That lowered r²SCAN's own state by 0.18 eV at +2. At −1 and −2 it gave the only state that the defect holds by itself in r²SCAN. At +3 it came to no usable end in r²SCAN. This study's search in PBEsol hadn't reached −1 and −2. Each form that we had reached so was also tried in PBEsol at any nearby charge where it seemed promising, and only the best were supplied.", "But for what was supplied, only its likeliest places and some random ones were calculated, so a lower one may have been missed.", "A guest that takes a host atom's site, and leaves that atom between the others, can count as this defect too, but the search often misses such forms. The values aren't compared with those of the two as separate defects, which may cost less.", "At a charge of +2 it has in effect taken one Ga's site in the first supercell, so the atom without a site is the host's.", "At a charge of −2 it has in effect taken one As's site in the first supercell, so the atom without a site is the host's.", "Only the nearest neighbours are listed, so longer bonds may be left out.", "Every value leaves out spin–orbit coupling, which in r²SCAN narrows the host's gap by 0.10 eV (10%).", "The host was relaxed with its symmetry kept. On a coarser k-mesh that both codes took, VASP's gap with the supercell's PAW files differs from our DFT code's in HSE06 by −0.015 eV (−1.0%), and in DD-RSH-CAM by −0.066 eV (−3.8%). The conduction-band bottom is set by our DFT code's gap, so depths below it from VASP's cells would change by as much against VASP's own.", "DD-RSH-CAM's share of exact exchange comes from the electronic permittivity in r²SCAN, and wasn't made self-consistent. Fitted to the screening in the random-phase approximation on r²SCAN's bands, its inverse range is 1.20 Å⁻¹.", "The search can still miss a lower structure. In 91 settled defects of a random sample, twelve further random starting structures at each charge that they held lowered the least energy at some Fermi level by over 0.1 eV in 11, in r²SCAN's first supercell. The median of those falls was 0.4 eV (17% of the gap), and the largest 1.9 eV. Counting unstable charges too, 27 of 424 states fell by over 0.1 eV. This record's search had one more round than was tested there, and how often that still misses a structure wasn't measured.", "At a charge of +1 and 0, the search's last stage replaced its earlier state, for a gain of under 0.5 eV. That earlier state could still be the lower in a larger supercell or a hybrid.", "To scale any error here, 0.1 eV is 6.7% of this crystal's gap in HSE06. The tests and other runs of ours that the methods' notes cite mostly used earlier builds of the programs."], "on r²SCAN": ["Aligned by the mean electrostatic potential, HSE06's valence-band top lies 0.17 eV below r²SCAN's, and its conduction-band bottom 0.25 eV above r²SCAN's, whose gap is 1.06 eV with the supercell's settings. Unless it is said below, a deep level stays put while those edges move, so its depth changes by that edge's shift.", "With r²SCAN, VASP also relaxed the states that are stable or nearly so in a larger supercell, of 128 atoms whose images lie 16.0 Å apart, and corrected them likewise. That changed their energies by +0.14 eV at +4, +0.08 eV at +3, +0.04 eV at +2, +0.15 eV at +1, +0.04 eV at 0, +0.18 eV at −1 and +0.29 eV at −2. In that cell they and the perfect crystal were last relaxed with four k-points in place of one, which by itself changed their energies by up to 0.06 eV. The results include those changes, while the structures and the relaxation that follows a capture are the first cell's. Any other charge takes the change of the nearest one that was repeated. Counting from the valence-band top, the first cell alone gave (+2/0) at 0.91 eV; (0/−2) at 1.08 eV. A still larger cell might move (0/−2) by up to as much again, either way.", "The level (+2/0) takes more than one electron at once (negative U), and there the charge +1 lies 0.18 eV higher. The level (0/−2) takes more than one electron at once, but there the charge −1 lies 0.03 eV higher, so near that a negative U isn't shown.", "At a charge of +2, it has 4 As at 2.39 to 2.46 Å and 1 Ga at 2.61 Å, and one Ga atom has moved 2.6 Å away from it. At a charge of 0, it has 1 Ga at 2.26 Å, 2 As at 2.34 to 2.47 Å and 1 Al at 2.73 Å, and one Ga atom has moved 0.8 Å away from it. At a charge of −2, it has 4 Ga at 2.34 to 2.38 Å, and one As atom has moved 3.9 Å away from it, and two As have formed a bond of 2.51 Å.", "At a charge of +4 it or the atoms near it can rearrange, but the best such structure that was found misses being stable by 0.17 eV where it comes nearest: it has 4 As at 2.37 to 2.43 Å, and one Al atom has moved 2.9 Å away from it.", "At a charge of +1 the defect can capture an electron from the conduction-band bottom, which frees 0.74 eV. Its luminescence isn't settled, since in one parabola the forces would account for under half of the relaxation within the cell (as where a bond forms or breaks, or more rarely where one k-point sets the two states' unlike orientations apart in energy). The atoms then move, by 9.5 amu^½ Å in mass-weighted distance. Any error in HSE06's gap passes into these energies. The two charges' structures weren't found in matching places and orientations, and copies that are alike in the crystal can differ in energy in this supercell at its one k-point. So the final state was relaxed again from its copy nearest the initial structure, and ended 0.07 eV higher. This capture is at the level (+1/0), 0.74 eV above the valence-band top and 0.74 eV below the conduction-band bottom. That isn't among the levels above, since the state at a charge of +1 misses being stable by 0.18 eV where it comes nearest. In that state, with one unpaired electron, it has 3 As at 2.58 Å, 3 Ga at 2.61 Å and 1 Al at 2.68 Å.", "That near the conduction-band bottom, and at so high a charge, (0/−2) may not lie in the gap at all, given the error of the correction for the cell's size. The study stops at a charge of −2, though the defect may have room for more electrons. So a level may be missing, and the formation energy too high where the Fermi level is high.", "The size correction reaches 2.2 eV in the first supercell, so the energy at a charge of +4 is less sure.", "The chemical potentials rest on energies at 0 K in r²SCAN, by our DFT code, of the elements, the host and any competing phases, each relaxed within its symmetry and searched for lower magnetic states in small cells. Those phases were picked from lists of known and predicted crystals by earlier calculations and learned potentials' estimates, so one may have been missed. Unmeasured cells that seem to be only the host with a little of the guest weren't counted."], "on HSE06": ["Our DFT code then relaxed the perfect cell and nine of the defect's structures in HSE06, on the same lattice. The perfect cell's atoms hardly moved. The valence-band top and the gap of 1.48 eV are HSE06's by our DFT code for the crystal's own cell, whose atoms were relaxed likewise, but on a k-mesh and with its symmetry kept. That hardly changed the gap.", "At each structure's end our DFT code searched for a lower electronic state, with the net spin free. The atoms were held in that search, so it can miss a state that is lower only once they have moved. For the states that count it found none more than 0.03 eV lower.", "Last, this hybrid relaxed the defect straight from each supplied structure. At +2, −1 and −2 that gave the state that counts, whose gain on relaxing is from there. At +3 that came to no usable end.", "With r²SCAN, VASP also relaxed the states that are stable or nearly so in a larger supercell, of 128 atoms whose images lie 16.0 Å apart, and corrected them likewise. That changed their energies by +0.14 eV at +4, +0.08 eV at +3, +0.04 eV at +2, +0.15 eV at +1, +0.04 eV at 0, +0.18 eV at −1 and +0.29 eV at −2. In that cell they and the perfect crystal were last relaxed with four k-points in place of one, which by itself changed their energies by up to 0.06 eV. HSE06 wasn't run in that cell, and its energies at those charges are given the same changes. A still larger cell might move a level by up to as much again, either way. Any other charge takes the change of the nearest one that was repeated.", "As the Fermi level rises through the gap, the defect's charge goes from +2 to 0, then −2. (+2/0) lies 0.97 eV above the valence-band top and 0.51 eV below the conduction-band bottom. It takes more than one electron at once (negative U), and there the charge +1 lies 0.20 eV higher. (0/−2) lies 1.29 eV above the valence-band top and 0.20 eV below the conduction-band bottom. It takes more than one electron at once, but there the charge −1 lies 0.08 eV higher, so near that a negative U isn't shown.", "Counting from the valence-band top, the study from r²SCAN's energies, in the same gap, has (+2/0) at 0.92 eV; (0/−2) at 1.20 eV.", "At a charge of +2, it has 4 As at 2.39 to 2.45 Å and 1 Ga at 2.62 Å, and one Ga atom has moved 2.6 Å away from it. At a charge of 0, it has 1 Ga at 2.26 Å, 2 As at 2.34 to 2.46 Å and 1 Al at 2.73 Å, and one Ga atom has moved 0.8 Å away from it. At a charge of −2, it has 4 Ga at 2.35 to 2.38 Å, and one As atom has moved 4.0 Å away from it, and two As have formed a bond of 2.51 Å.", "At a charge of +4 it can rearrange, but the best such structure that was found misses being stable by 0.07 eV where it comes nearest: it has 4 As at 2.37 to 2.42 Å, and one Al atom has moved 2.9 Å away from it.", "The defect's own relaxation in HSE06 gained 0.00 eV at +4, 0.01 eV at +3, 0.01 eV at +2, 0.01 eV at +1, 0.02 eV at 0, 0.01 eV at −1 and 0.01 eV at −2.", "The following capture's numbers are only for information, and aren't settled, since one of its two states isn't counted as stable. At a charge of 0 the defect can capture a hole from the valence-band top, which frees 0.77 eV. The atoms then move, by 9.2 amu^½ Å in mass-weighted distance, and give 0.38 eV to phonons, so the emission peaks at 0.39 eV. Of that relaxation, 0.02 eV is the correction for the cell's size, mostly for the ions' polarisation beyond it. The motion and its forces are only those within the cell. By the forces that set off that motion, the phonons' mean energy is 27 meV, and so the Huang–Rhys factor is 14. That makes the band 0.24 eV wide at half its height in the cold, and 0.35 eV at 300 K. The two states' parabolas cross 0.10 eV up, which is the classical barrier to capture without light. Any error in HSE06's gap passes into these energies. The two charges' structures weren't found in matching places and orientations, and copies that are alike in the crystal can differ in energy in this supercell at its one k-point. So the final state was relaxed again from its copy nearest the initial structure, and ended 0.15 eV higher. The forces lead towards that copy, so the relaxation and distance above are to it. This capture is at the level (+1/0), 0.77 eV above the valence-band top and 0.71 eV below the conduction-band bottom. That isn't among the levels above, since the state at a charge of +1 misses being stable by 0.20 eV where it comes nearest. In that state, with one unpaired electron, it has 3 As at 2.56 Å, 3 Ga at 2.62 Å and 1 Al at 2.69 Å.", "That near the conduction-band bottom, and at so high a charge, (0/−2) may not lie in the gap at all, given the error of the correction for the cell's size. The study stops at a charge of −2, though the defect may have room for more electrons. So a level may be missing where the Fermi level is high."], "on DD-RSH-CAM": ["Our DFT code then relaxed the perfect cell and nine of the defect's structures in DD-RSH-CAM, on the same lattice. The perfect cell's atoms moved by up to 0.01 Å, which gained 0.00 eV, and the defect's structures were given the same moves beforehand. The valence-band top and the gap of 1.71 eV are DD-RSH-CAM's by our DFT code for the crystal's own cell, whose atoms were relaxed likewise, but on a k-mesh and with its symmetry kept. That hardly changed the gap. DD-RSH-CAM's share of exact exchange falls from 100% at short range to 9% at long range, which is the inverse of the crystal's electronic permittivity, and is half way between at 0.4 Å.", "At each structure's end our DFT code searched for a lower electronic state, with the net spin free. The atoms were held in that search, so it can miss a state that is lower only once they have moved. For the states that count it found none more than 0.03 eV lower.", "Last, this hybrid relaxed the defect straight from each supplied structure. At +2, −1 and −2 that gave the state that counts, whose gain on relaxing is from there. At +3 that came to no usable end.", "With r²SCAN, VASP also relaxed the states that are stable or nearly so in a larger supercell, of 128 atoms whose images lie 16.0 Å apart, and corrected them likewise. That changed their energies by +0.14 eV at +4, +0.08 eV at +3, +0.04 eV at +2, +0.15 eV at +1, +0.04 eV at 0, +0.18 eV at −1 and +0.29 eV at −2. In that cell they and the perfect crystal were last relaxed with four k-points in place of one, which by itself changed their energies by up to 0.06 eV. DD-RSH-CAM wasn't run in that cell, and its energies at those charges are given the same changes. A still larger cell might move a level by up to as much again, either way. Any other charge takes the change of the nearest one that was repeated.", "As the Fermi level rises through the gap, the defect's charge goes from +4 to +2, then 0, then −2. (+4/+2) lies 0.00 eV above the valence-band top and 1.71 eV below the conduction-band bottom. It takes more than one electron at once (negative U), and there the charge +3 lies 0.26 eV higher. (+2/0) lies 1.05 eV above the valence-band top and 0.66 eV below the conduction-band bottom. It takes more than one electron at once (negative U), and there the charge +1 lies 0.11 eV higher. (0/−2) lies 1.35 eV above the valence-band top and 0.36 eV below the conduction-band bottom. It takes more than one electron at once (negative U), and there the charge −1 lies 0.12 eV higher.", "Counting from the valence-band top, the study from r²SCAN's energies, in HSE06's gap of 1.5 eV, has (+2/0) at 0.92 eV; (0/−2) at 1.20 eV. That puts (+2/0) 0.57 eV and (0/−2) 0.28 eV below HSE06's conduction-band bottom.", "At a charge of +2, it has 4 As at 2.39 to 2.44 Å and 1 Ga at 2.62 Å, and one Ga atom has moved 2.6 Å away from it. At a charge of +4, it has 4 As at 2.36 to 2.42 Å, and one Al atom has moved 2.9 Å away from it. At a charge of 0, it has 1 Ga at 2.27 Å, 2 As at 2.34 to 2.46 Å and 1 Al at 2.73 Å, and one Ga atom has moved 0.8 Å away from it. At a charge of −2, it has 4 Ga at 2.35 to 2.39 Å, and one As atom has moved 4.0 Å away from it, and two As have formed a bond of 2.51 Å.", "The defect's own relaxation in DD-RSH-CAM gained 0.00 eV at +4, 0.01 eV at +3, 0.02 eV at +2, 0.02 eV at +1, 0.01 eV at 0, 0.01 eV at −1 and 0.01 eV at −2.", "The following capture's numbers are only for information, and aren't settled, since one of its two states isn't counted as stable. At a charge of 0 the defect can capture a hole from the valence-band top, which frees 0.94 eV. The atoms then move, by 9.4 amu^½ Å in mass-weighted distance, and give 0.46 eV to phonons, so the emission peaks at 0.48 eV. By the forces that set off that motion, the phonons' mean energy is 24 meV, and so the Huang–Rhys factor is 19. That makes the band 0.25 eV wide at half its height in the cold, and 0.38 eV at 300 K. The two states' parabolas cross 0.12 eV up, which is the classical barrier to capture without light. Any error in DD-RSH-CAM's gap passes into these energies. The two charges' structures weren't found in matching places and orientations, and copies that are alike in the crystal can differ in energy in this supercell at its one k-point. So the final state was relaxed again from its copy nearest the initial structure, and ended 0.16 eV higher. The forces lead towards that copy, so the relaxation and distance above are to it. This capture is at the level (+1/0), 0.94 eV above the valence-band top and 0.77 eV below the conduction-band bottom. That isn't among the levels above, since the state at a charge of +1 misses being stable by 0.11 eV where it comes nearest. In that state, with one unpaired electron, it has 3 As at 2.56 Å, 3 Ga at 2.63 Å and 1 Al at 2.68 Å.", "That near the valence-band top, and at so high a charge, (+4/+2) may not lie in the gap at all, given the error of the correction for the cell's size. The study stops at a charge of −2, though the defect may have room for more electrons. So a level may be missing where the Fermi level is high.", "At a charge of +4 it has in effect taken one Al's site in the first supercell, so the atom without a site is the host's."]}, "run_times": ["HSE06 single point, with a search for lower states, in our DFT code, 2 runs (64 to 65 atoms): 180 to 648 s each on 8 vCPUs (AMD EPYC, Intel Xeon).", "HSE06 relaxation, with a search for lower states, in our DFT code, 7 runs (64 to 65 atoms): 117 to 606 s each on 8 vCPUs (AMD EPYC, Intel Xeon).", "HSE06 band edges of the host in our DFT code, 2 runs (16 atoms): 17 to 40 s each on 16 vCPUs (AMD EPYC, Intel Xeon).", "HSE06 relaxation of the host's own cell in our DFT code (16 atoms): 37 s on 16 vCPUs (Intel Xeon).", "DD-RSH-CAM single point, with a search for lower states, in our DFT code, 2 runs (64 to 65 atoms): 259 to 449 s each on 8 vCPUs (AMD EPYC, Intel Xeon).", "DD-RSH-CAM relaxation, with a search for lower states, in our DFT code, 7 runs (64 to 65 atoms): 169 to 1,186 s each on 8 vCPUs (AMD EPYC, Intel Xeon).", "DD-RSH-CAM band edges of the host in our DFT code (16 atoms): 20 s on 16 vCPUs (AMD EPYC).", "DD-RSH-CAM relaxation of the host's own cell in our DFT code (16 atoms): 61 s on 8 vCPUs (AMD EPYC).", "DD-RSH-CAM band edges of the host in our DFT code (16 atoms): 48 s on 8 vCPUs (AMD EPYC).", "HSE06 relaxation, with a search for lower states, in our DFT code, 4 runs (65 atoms): 14 to 20 s each on one H100.", "DD-RSH-CAM relaxation, with a search for lower states, in our DFT code, 4 runs (65 atoms): 21 to 53 s each on one H100.", "HSE06 single point of a reference in our DFT code (2 atoms): 7 s on 8 vCPUs (AMD EPYC).", "r²SCAN single point, with a search for lower states, in our DFT code, 4 runs (64 to 65 atoms): 52 to 189 s each on 8 vCPUs (AMD EPYC, AMD EPYC 9755, Intel Xeon).", "r²SCAN single point of a reference in our DFT code (2 atoms): 2 s on 8 vCPUs (AMD EPYC)."]}